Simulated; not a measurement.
{"what": "The passage of one Zr atom through monolayer 1T-ZrS₂ with two S vacancies, one in each face and as close as they can be.", "series": ["Metals through monolayer 1T-ZrS₂ with two S vacancies, one in each face and as close as they can be (the metal changes)", "Zr through openings in monolayer 1T-ZrS₂ (the opening changes)", "Zr through sheets with two chalcogen vacancies, one in each face and as close as they can be (the sheet changes)"], "method": "Plane-wave PAW DFT in our DFT code, with a smooth cutoff about 330 eV, Gaussian smearing of 0.01 eV, a dipole correction and a search for lower electronic states at each minimum and top. Structures, and every value that names no other method, are from r²SCAN+rVV10 on Γ alone, at its own lattice constant. The values of HSE06+rVV10, rev-vdW-DF2, RPBE are single points at those structures, and not their own minima or saddles. HSE06's rVV10 has our DFT code's own fitted damping. RPBE has no dispersion. Each value under energies includes the change that r²SCAN+rVV10 gave on a Γ-centred 3×3 k-mesh. The periodic cell is neutral, with one guest, and the sheet free-standing, with no substrate, metal film or field. Energies are static, with no zero-point or thermal terms, and with collinear spin and no spin–orbit coupling.", "search": "The learned potential PET-MAD-S 1.6 proposed the structures: it dropped the atom on up to ten spots of each face (or of one, where they're alike) and put it at 16 random places in the sheet, all within 3.4 Å of the defect's middle, and relaxed 15 ways through, of which 3 had their minima relaxed in DFT. The minima and tops given here were then relaxed in r²SCAN+rVV10, with every atom free and the cell fixed, the tops by a climbing elastic band. The atom was also dropped into the widest channel in r²SCAN+rVV10 itself. The path is the lowest over all those hops, which may be joined through copies by symmetry. Hops that looked far lower than the highest weren't climbed. No path was tried on which the atom stays behind in place of one of the sheet's, so a lower route may exist. Bands were split at their relaxed dips, which then count as stops.", "lab_check": "The barriers are unchecked, as we found no measured one for a metal's passage through a known opening. Against related measurements, mostly on supported sheets or bulk crystals, r²SCAN+rVV10 missed two of our marks. Taking a top under the free atom's energy plus 0.3 eV as passable, it gave 4 of 5 reported outcomes (3 of them inferred with DFT's help), but not the only one that was blocked, Au at bilayer silica. For K on graphene it gave a binding 46% (0.46 eV) stronger, and a height just over 7% lower, than those on graphite, against marks of 25% and 7%. It met our marks on 6 bond lengths in graphene's holes (1.2% off on average; 4 are EXAFS fits of N-doped carbon powders) and on adatoms' sites and magnetism (5 of 6 right, but not Co's site).", "known_errors": "The search can miss a lower path or minimum. A second one, with other random starts and twice the effort, moved 5 of 58 random cases' barriers by over 0.1 eV: one down by 0.4 eV (53%), and four up by 8 to 14%. Another learned potential led DFT to a barrier over 0.1 eV lower in 2 of 27 (by 4 to 5%), and to such a deeper minimum in 1 of 28 (by 7% of its binding). Cells about twice as large moved 10 barriers by 0.05 eV on average (1.5% of their mean, but 45% of the smallest), and their binding energies by up to 7%, though the cases that depend most on the k-mesh weren't among them. In 4 cases VASP, on the same structures, differed by up to 0.02 eV in the barrier (at most 8%) and up to 0.13 eV in the binding energy (29% of that one).", "definitions": "A minimum counts if the guest has pulled none of the sheet's atoms from its place and lies within 4.2 Å of the defect's axis, or else only where no other was found. A landing is the lowest such one that an atom dropped from that side relaxed into, which can lie within the sheet, or at which the proposed paths stopped at over 1.9 Å from the middle on that side, if the way from there has the same top. A barrier is the path's top over that landing, so it leaves out the energy to get away again afterwards. The binding energy is the free atom's and the empty sheet's, less that of the deepest minimum that counts, which needn't lie on the path. A height is over the sheet's middle plane, as that lies about the atom. The solid metal is hcp Zr. A stop at which one of the sheet's atoms has crossed to the other face is no landing.", "empty_sheet": {"cell": "Zr16S30", "unstrained_lattice_constant_A": 3.678, "faces_are_alike": true, "widest_straight_channel_radius_to_the_nuclei_A": 2.24, "cell_moment_muB": {"r²SCAN+rVV10": 2.0, "HSE06+rVV10": 2.0, "rev-vdW-DF2": 2.0, "RPBE": 2.0}, "about_the_moments": "On the finer k-mesh r²SCAN+rVV10 gives the cell 2.22 μB, so these moments, and the splitting of any levels, come partly from the coarser one.", "highest_filled_and_lowest_empty_level_from_the_upper_vacuum_eV": {"r²SCAN+rVV10": [-5.22, -5.12], "HSE06+rVV10": [-5.25, -4.98]}, "about": "This is the lowest form that was found from starts near the plain cut. One whose atoms have hopped to other sites could be lower.", "largest_move_as_the_opening_relaxed_A": 0.41}, "free_atom_moment_muB": {"r²SCAN+rVV10": 4.0, "HSE06+rVV10": 4.0, "rev-vdW-DF2": 2.0, "RPBE": 2.0}, "outcome": "In r²SCAN+rVV10 the cell's moment is 2 μB at the upper landing and 0 at the top, so the barrier assumes that the spin changes freely on the way. In its deepest minimum the guest has opened a bond of the sheet, and pushed one Zr 2.9 Å from its site. That minimum still counts, as each atom keeps at least half of its bonds.", "energies": {"barrier_from_above_eV": {"r²SCAN+rVV10": 1.72, "HSE06+rVV10": 1.65, "rev-vdW-DF2": 1.62, "RPBE": 1.86}, "binding_energy_eV": {"r²SCAN+rVV10": 6.15, "HSE06+rVV10": 6.57, "rev-vdW-DF2": 6.73, "RPBE": 6.04}, "top_over_the_free_atom_eV": {"r²SCAN+rVV10": -3.81, "HSE06+rVV10": -4.17, "rev-vdW-DF2": -4.46, "RPBE": -3.54}, "top_over_the_deepest_minimum_eV": {"r²SCAN+rVV10": 2.34, "HSE06+rVV10": 2.4, "rev-vdW-DF2": 2.26, "RPBE": 2.5}, "deepest_minimum_over_the_solid_metal_eV": {"r²SCAN+rVV10": -0.19}, "top_over_the_solid_metal_eV": {"r²SCAN+rVV10": 2.15}, "deepest_minimum_over_an_adatom_on_the_perfect_sheet_eV": {"r²SCAN+rVV10": -0.75, "HSE06+rVV10": -1.0, "rev-vdW-DF2": -0.76, "RPBE": -0.78}, "top_over_an_adatom_on_the_perfect_sheet_eV": {"r²SCAN+rVV10": 1.59, "HSE06+rVV10": 1.4, "rev-vdW-DF2": 1.5, "RPBE": 1.72}}, "agreement": {"barrier_from_above": "The 4 functionals span 0.24 eV (14% of r²SCAN+rVV10's value), and agree on the sign.", "binding_energy": "The 4 functionals span 0.69 eV (11% of r²SCAN+rVV10's value), and agree on the sign.", "top_over_the_free_atom": "The 4 functionals span 0.92 eV (24% of r²SCAN+rVV10's value), and agree on the sign."}, "rates": {"about": "log₁₀ of the passages a second of an atom at the upper landing, by Arrhenius's law with an assumed, and not calculated, attempt frequency of 10¹³ per second. It leaves out getting away on the far side, and the atom's leaving by easier ways.", "at_100_C": {"r²SCAN+rVV10": -10.2, "HSE06+rVV10": -9.3, "rev-vdW-DF2": -8.9, "RPBE": -12.1, "spread_in_decades": 3.2}, "at_400_C": {"r²SCAN+rVV10": 0.1, "HSE06+rVV10": 0.6, "rev-vdW-DF2": 0.9, "RPBE": -0.9, "spread_in_decades": 1.8}}, "landing_from_above": {"height_A": 2.26, "nearest_neighbours_A": {"S": [2.43, 2.49, 2.67], "Zr": [2.92, 3.11, 3.45]}, "guest_hirshfeld_moment_muB": 0.07, "guest_bader_charge_e": 1.2, "sheet_bonds_opened": ["S–Zr from 2.64 to 4.52 Å"], "sheet_bonds_made": ["S–Zr from 4.62 to 2.62 Å"], "largest_move_of_a_sheet_atom_A": 2.01, "cell_moment_muB": {"r²SCAN+rVV10": 2.0, "HSE06+rVV10": 2.0, "rev-vdW-DF2": 2.0, "RPBE": 2.0}, "highest_filled_and_lowest_empty_level_from_the_upper_vacuum_eV": {"r²SCAN+rVV10": [-5.13, -4.97], "HSE06+rVV10": [-5.18, -4.82]}}, "deepest_minimum": {"height_A": 0.21, "nearest_neighbours_A": {"S": [2.46, 2.51, 2.59, 2.6, 2.67], "Zr": [3.1, 3.3, 3.43, 3.5]}, "guest_hirshfeld_moment_muB": 0.09, "guest_bader_charge_e": 1.82, "sheet_bonds_opened": ["S–Zr from 2.40 to 4.03 Å", "S–Zr from 2.49 to 5.40 Å", "S–Zr from 2.64 to 4.44 Å"], "sheet_bonds_made": ["S–Zr from 4.22 to 2.42 Å"], "largest_move_of_a_sheet_atom_A": 2.88, "cell_moment_muB": {"r²SCAN+rVV10": 2.0, "HSE06+rVV10": 2.0, "rev-vdW-DF2": 2.0, "RPBE": 2.0}, "highest_filled_and_lowest_empty_level_from_the_upper_vacuum_eV": {"r²SCAN+rVV10": [-5.21, -5.05], "HSE06+rVV10": [-5.3, -4.93]}}, "top_of_the_path": {"height_A": -0.81, "nearest_neighbours_A": {"S": [2.52, 2.55, 2.58], "Zr": [2.92, 3.12, 3.38]}, "guest_hirshfeld_moment_muB": 0.43, "guest_bader_charge_e": 1.21, "sheet_bonds_made": ["S–Zr from 4.22 to 2.81 Å"], "largest_move_of_a_sheet_atom_A": 1.42, "cell_moment_muB": {"r²SCAN+rVV10": 0.0, "HSE06+rVV10": 2.0, "rev-vdW-DF2": 0.0, "RPBE": 2.0}, "about_the_moments": "On the finer k-mesh r²SCAN+rVV10 gives the cell 2.0 μB, so these moments, and the splitting of any levels, come partly from the coarser one.", "highest_filled_and_lowest_empty_level_from_the_upper_vacuum_eV": {"r²SCAN+rVV10": [-5.18, -5.01], "HSE06+rVV10": [-5.26, -4.9]}, "energy_of_bending_the_sheet_alone_eV": 1.76}, "path": {"about": "From above to below, in r²SCAN+rVV10, without the finer mesh. Energies count from the landing from above, and the images' include the smearing's entropy.", "steps": [{"minimum_eV": 0.0, "height_A": 2.26, "nearest_neighbours_A": {"S": [2.43, 2.49, 2.67], "Zr": [2.92, 3.11, 3.45]}}, {"hop": "not climbed, as it looked far lower than the highest"}, {"minimum_eV": 0.38, "height_A": 2.35, "nearest_neighbours_A": {"S": [2.44, 2.44], "Zr": [2.93, 3.05, 3.33]}}, {"hop": "climbed", "top_eV": 0.95, "images_height_A": [2.35, 2.26, 2.16, 2.1, 1.92, 2.01], "images_eV": [0.38, 0.5, 0.82, 0.95, 0.59, 0.4], "images_cell_moment_muB": [0.0, 0.0, 0.0, 0.0, 0.0, 0.0]}, {"minimum_eV": 0.4, "height_A": 2.01, "nearest_neighbours_A": {"S": [2.45, 2.46], "Zr": [3.0, 3.0, 3.32]}}, {"hop": "climbed", "top_eV": 1.19, "images_height_A": [2.01, 2.08, 2.13, 1.93, 1.68, 2.15, 2.33], "images_eV": [0.4, 0.87, 1.05, 1.19, 0.64, 0.12, -0.17], "images_cell_moment_muB": [0.0, 0.0, 0.0, 2.0, 2.0, 2.0, 2.0]}, {"minimum_eV": -0.17, "height_A": 2.33, "nearest_neighbours_A": {"S": [2.42, 2.44, 2.45], "Zr": [3.04, 3.11, 3.15]}}, {"hop": "climbed", "top_eV": 1.7, "images_height_A": [2.33, 2.19, 1.99, 1.76, 1.41, 0.85, 0.26, 0.01], "images_eV": [-0.17, 0.08, 0.81, 1.16, 1.34, 1.7, 1.45, 1.33], "images_cell_moment_muB": [2.0, 2.0, 2.0, 2.0, 2.0, 2.0, 2.0, 2.0]}, {"minimum_eV": 1.33, "height_A": 0.01, "nearest_neighbours_A": {"S": [2.52, 2.52, 2.64, 2.66], "Zr": [3.18, 3.21, 3.48, 3.52]}}, {"hop": "climbed", "top_eV": 1.7, "images_height_A": [0.02, -0.81, -1.67, -2.08, -2.33], "images_eV": [1.33, 1.7, 1.21, 0.51, -0.17], "images_cell_moment_muB": [0.0, 0.0, 2.0, 2.0, 2.0]}, {"minimum_eV": -0.17, "height_A": -2.33, "nearest_neighbours_A": {"S": [2.42, 2.44, 2.45], "Zr": [3.04, 3.11, 3.15]}}, {"hop": "climbed", "top_eV": 1.19, "images_height_A": [-2.33, -2.14, -1.93, -1.93, -2.14, -2.09, -2.01], "images_eV": [-0.17, 0.15, 0.6, 1.19, 1.02, 0.91, 0.4], "images_cell_moment_muB": [2.0, 2.0, 2.0, 2.0, 0.0, 0.0, 0.0]}, {"minimum_eV": 0.4, "height_A": -2.01, "nearest_neighbours_A": {"S": [2.45, 2.46], "Zr": [3.0, 3.0, 3.32]}}, {"hop": "a copy of another by symmetry", "top_eV": 0.95, "images_height_A": [-2.01, -1.92, -2.1, -2.16, -2.26, -2.35], "images_eV": [0.4, 0.59, 0.95, 0.82, 0.5, 0.38], "images_cell_moment_muB": [0.0, 0.0, 0.0, 0.0, 0.0, 0.0]}, {"minimum_eV": 0.38, "height_A": -2.35, "nearest_neighbours_A": {"S": [2.44, 2.44], "Zr": [2.93, 3.05, 3.33]}}, {"hop": "not climbed, as it looked far lower than the highest"}, {"minimum_eV": 0.0, "height_A": -2.26, "nearest_neighbours_A": {"S": [2.43, 2.49, 2.67], "Zr": [2.92, 3.11, 3.45]}}], "crosses_this_far_from_the_axis_A": 0.0, "higher_paths_tops_eV": [1.76]}, "structures": {"about": "Cartesian positions in Å, from r²SCAN+rVV10, of the guest and of 24 of the sheet's atoms about its way.", "cell": [[14.714, 0.0, 0.0], [-7.357, 12.742, 0.0], [0.0, 0.0, 17.0]], "empty": ["Zr -1.08 1.88 0.00", "Zr -2.81 4.87 0.00", "S -0.90 3.76 1.49", "S -2.80 2.66 -1.49", "Zr 2.81 -4.87 0.00", "Zr 1.08 -1.88 0.00", "S 2.80 -2.66 1.49", "S 0.90 -3.76 -1.49", "Zr 3.03 1.75 -0.27", "S 4.54 0.57 1.35", "S 2.62 -0.50 -1.39", "Zr 0.93 4.80 -0.05", "S 2.76 3.65 1.35", "S 0.88 2.52 -1.39", "Zr 4.62 -1.59 -0.05", "S 4.75 2.74 -1.58", "S -4.75 -2.74 1.58", "Zr -4.62 1.59 0.05", "S -2.62 0.50 1.38", "S -4.54 -0.57 -1.35", "Zr -0.93 -4.80 0.05", "Zr -3.03 -1.75 0.27", "S -0.88 -2.52 1.39", "S -2.76 -3.65 -1.35"], "landing_from_above": ["Zr 0.66 2.01 1.74", "Zr -0.76 2.10 -0.81", "Zr -2.78 4.84 -0.20", "S -1.01 3.68 1.17", "S -2.98 2.78 -1.74", "Zr 2.80 -4.85 0.11", "Zr 0.96 -1.86 0.33", "S 2.81 -2.67 1.64", "S 0.77 -3.72 -1.18", "Zr 2.74 1.69 -0.55", "S 4.30 0.60 1.29", "S 2.44 -0.66 -1.35", "Zr 0.90 4.84 -0.22", "S 2.59 3.52 1.31", "S 1.11 2.92 -2.12", "Zr 4.61 -1.59 -0.01", "S 4.72 2.78 -1.59", "S -4.70 -2.71 1.77", "Zr -4.87 1.80 -0.25", "S -0.81 0.05 0.66", "S -4.26 -0.53 -1.02", "Zr -0.99 -4.92 0.37", "Zr -2.80 -1.89 0.51", "S -0.88 -2.87 1.88", "S -2.71 -3.65 -1.11"], "deepest_minimum": ["Zr 0.93 -1.94 0.20", "Zr -1.01 2.17 -0.68", "Zr -2.92 4.99 -0.01", "S -1.03 3.57 1.25", "S -3.05 2.87 -1.74", "Zr 2.68 -4.74 0.13", "Zr 2.62 -2.67 -2.30", "S 2.72 -2.66 1.73", "S 0.71 -3.86 -1.39", "Zr 2.88 1.75 -0.12", "S 4.43 0.61 1.52", "S 2.51 -0.44 -1.34", "Zr 0.87 4.97 0.02", "S 2.60 3.65 1.47", "S 1.05 2.85 -1.68", "Zr 4.41 -1.61 0.08", "S 4.62 2.72 -1.41", "S -4.71 -2.61 1.70", "Zr -4.91 1.79 -0.26", "S -0.92 -0.11 0.08", "S -4.39 -0.52 -1.12", "Zr -0.89 -4.85 0.27", "Zr -2.83 -1.91 0.32", "S -0.95 -2.80 1.76", "S -2.81 -3.75 -1.22"], "top_of_the_path": ["Zr 0.17 0.11 -0.74", "Zr -1.32 2.85 -1.00", "Zr -3.04 4.98 -0.01", "S -1.06 3.70 1.31", "S -3.44 3.21 -2.13", "Zr 2.83 -4.92 0.27", "Zr 1.34 -2.10 0.75", "S 3.23 -2.88 2.01", "S 0.98 -3.61 -1.15", "Zr 3.06 1.62 0.14", "S 4.71 0.48 1.62", "S 2.61 -0.70 -0.94", "Zr 1.00 4.73 0.25", "S 2.77 3.59 1.66", "S 1.11 2.41 -1.33", "Zr 4.70 -1.73 0.25", "S 4.66 2.66 -1.33", "S -4.63 -2.66 1.35", "Zr -4.62 1.71 -0.51", "S -2.15 0.70 0.06", "S -4.70 -0.60 -1.70", "Zr -0.91 -4.81 0.10", "Zr -3.07 -1.76 -0.20", "S -1.06 -2.26 1.26", "S -2.74 -3.78 -1.51"]}, "run_times": ["relaxation with r²SCAN+rVV10 in our DFT code (3 atoms): 7 s on 8 vCPUs (AMD EPYC).", "starting structures, relaxed by the learned potential PET-MAD-S 1.6 (46 atoms): 48 s on 4 vCPUs (AMD EPYC).", "r²SCAN+rVV10 relaxations in our DFT code, with searches for lower electronic states, 34 runs (46 to 47 atoms): 92 to 599 s each on 16 vCPUs (AMD EPYC, Intel Xeon).", "a search for resting places and paths, by the learned potential PET-MAD-S 1.6 (47 atoms): 698 s on 8 vCPUs (Intel Xeon).", "r²SCAN+rVV10 climbing elastic band in our DFT code, with a search for lower electronic states at its top, 15 runs (47 atoms): 437 to 3,447 s each on 16 vCPUs (AMD EPYC, AMD EPYC 9755, Intel Xeon).", "single points in our DFT code, with searches for lower electronic states, by r²SCAN+rVV10, rev-vdW-DF2, RPBE, 5 runs (1 to 47 atoms): 140 to 716 s each on 16 vCPUs (AMD EPYC, AMD EPYC 9755, Intel Xeon).", "HSE06+rVV10 single point in our DFT code, started from r²SCAN+rVV10's, with searches for lower electronic states, 3 runs (47 atoms): 33 to 42 s each on one H100.", "single points in our DFT code, with searches for lower electronic states, by r²SCAN+rVV10 (46 atoms): 117 s on 16 vCPUs (AMD EPYC).", "HSE06+rVV10 single point in our DFT code, started from r²SCAN+rVV10's, with searches for lower electronic states, 2 runs (1 to 46 atoms): 24 to 54 s each on one H200.", "r²SCAN+rVV10 single points of the free atom in our DFT code, from 2 starts of its spin, with searches for lower electronic states (1 atoms): 160 s on 8 vCPUs (Intel Xeon).", "rev-vdW-DF2 single points of the free atom in our DFT code, from 2 starts of its spin, with searches for lower electronic states (1 atoms): 64 s on 8 vCPUs (AMD EPYC).", "RPBE single points of the free atom in our DFT code, from 2 starts of its spin, with searches for lower electronic states (1 atoms): 135 s on 8 vCPUs (Intel Xeon).", "HSE06+rVV10 single points of the free atom in our DFT code, from 2 starts of its spin, with searches for lower electronic states (1 atoms): 110 s on 8 vCPUs (AMD EPYC).", "r²SCAN+rVV10 relaxation of the solid metal in our DFT code (2 atoms): 32 s on 8 vCPUs (Intel Xeon)."]}